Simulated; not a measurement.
{"formula": "HgCd3Te4", "space_group": "P-43m", "property": "core-level shift in X-ray photoemission", "of": {"line": "Te 3d", "reference": "NiTe₂, in space group 164"}, "method": {"name": "r²SCAN without spin–orbit coupling, with a core electron taken out of one atom in a supercell of 32 atoms, and the valence electrons relaxed (ΔSCF). Our own script subtracts the reference crystal's result", "program": "VASP 6.6.1, with our DFT code and pydefect 0.10.1 for a charged supercell's images", "known_error": "In our tests on 31 lines of mostly covalent crystals with a gap and no oxygen or halogen, it missed the measured shifts by 0.3 eV on average, usually too high, and by about 0.9 in diamond, AlN and ZnS, while in ionic oxides most shifts were about 1 eV too high."}, "notes": ["The hole leaves the supercell charged. The screening part includes a correction of +0.23 eV for its periodic images, with the electrons' permittivity of 8.8 that our DFT code gives in r²SCAN.", "Counted from the valence band's top, as the known error's measurements of such crystals are too, a shift tells as much of that top as of the atom's charge. Counted from the Fermi level, as most spectra are, the line would lie higher by up to that top's real distance from the conduction band. The top is r²SCAN's, whose error differs between kinds of state, so a small shift between two crystals with unlike tops may be the functional's.", "If the valence band's top is mainly of the p states of Te, spin–orbit coupling would raise it, and the shift with it, by tenths of an eV.", "A positive shift is a higher binding energy than the reference's. The initial-state part is from the level's depth in the ground state, and the screening part is positive where the hole is screened less well than in the reference. Satellites, vibrations and surfaces are left out.", "The level's depth is from the crystal's own cell, and the screening part from two runs of the supercell with the same settings, with the hole and without. There the hole's atom is a species of its own, and the others may have softer PAW files.", "The reference was calculated at its measured structure.", "The remaining notes are on the crystal's structure and ground state.", "The ground state's two gaps alone don't show whether spin–orbit coupling has inverted the bands.", "Without spin–orbit coupling, a narrow gap in r²SCAN+rVV10 of a compound of Sb, Te, Hg or Tl can be too wide as well as too narrow.", "With spin–orbit coupling a gap in r²SCAN+rVV10 is usually too narrow, unless the bands are inverted, so it needn't be nearer the real one than the gap without."], "values": {"binding_energy_from_the_valence_band_top_eV": 572.1, "binding_energy_shift_eV": -0.52, "initial_state_part_eV": -1.31, "screening_part_eV": 0.79, "counted_from": "the valence band's top", "reference_counted_from": "the Fermi level"}, "structure": {"cell": {"a": 6.519}, "sites": [["Hg", "1a", 0, 0, 0], ["Cd", "3c", 0, 0.5, 0.5], ["Te", "4e", 0.2506, 0.2506, 0.2506]], "relaxed_in": "r²SCAN+rVV10", "starting_structure": "an ordered model of a disordered alloy, made by putting other elements into a structure from the Materials Project or the Crystallography Open Database and relaxing it with the learned potential PET-OMat"}, "ground_state": {"method": "r²SCAN+rVV10", "program": "our DFT code", "energy_above_hull_meV_per_atom": 4, "magnetic_order": "none"}, "run_times": {"this_property": ["Our DFT code, r²SCAN DFPT permittivity and Born charges with their ground state (8 atoms, 128 k-points, 128-point k-mesh for the density and further k-points of its own for the field's response): 41 s on 16 vCPUs (AMD EPYC).", "pydefect, image-charge correction: 2 s on 4 vCPUs (AMD EPYC).", "Its runs, timed or not, include those on its reference."]}}